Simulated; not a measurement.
{"material": "amorphous SiO₂/largely crystalline HfO₂ with an oxide layer of 75% Tb and 25% Sc", "family": "dipole layers between amorphous silica and largely crystalline hafnia", "design": {"dopant": "Sc", "codopant": "Tb", "share": 75}, "added_cations_1e14_per_cm2": {"Sc": 1.81, "Tb": 5.44}, "method": "Learned potentials made this structure. NEP89 quenched the two films, and PET-MAD relaxed them, and then, with every mass set to 25 u, melted the middle of the stack at 5000 K, held it at 3200 K for 4.5 ps, cooled it to 1400 K in 9 ps and then to 100 K, and relaxed it. r²SCAN in our DFT code at 500 eV (PAW, Γ point, dipole correction) then relaxed it for up to 12 steps, towards 0.12 eV/Å. Atoms tagged 0 stayed where the potentials put them, and those tagged 2 moved as one body. The undoped stacks' and crystalline oxides' values were calculated beforehand in our DFT code, with the same PAW files. A threshold shift is the vacuum step of a blank, which is the same stack with a layer of HfO₂, less this stack's. The learned potential is poor for open 4f shells, so it melted Y in place of Tb, and only the DFT relaxation tells the two apart. There Tb is trivalent, with its 4f electrons held in the core, so their levels are left out of the gap.", "check_against_measurements": "This method missed its check: for six elements, differences between mean shifts were 0.32 V off, where 0.25 was allowed and predicting no change gives 0.44. That supports a large change's direction, and not its size. The other quantities are unchecked. Measured with Sc alone, in other stacks: −0.05 V for a whole film of its oxide, with fixed charge taken out (Adachi et al., ECS Transactions 11(4), 157, 2007). No measured shift was compared for Tb.", "limits": "There is no silicon channel, gate metal or fixed charge, and the layer was put at the interface by hand. The potentials have no explicit long-range electrostatics. PET-MAD's energies favour large dipoles more than r²SCAN's do, so it probably exaggerates differences between layers. The slab's free faces can set its gap. The melt's height is fixed by an assumed volume for each oxide, which the added thickness mostly repeats.", "note": "This is one small glass. Its step scatters from glass to glass by 0.6 to 1.2 V, depending on the layer, so only the mean of many is a prediction. A state's shares are as our DFT code divides it among the atoms, and another division would give other shares.", "caution": "Some of these results are doubtful; see the notes after them.", "zero_of_the_shifts": "The blank only adds HfO₂ to HfO₂, which should shift nothing, yet its vacuum step lies 0.26 ± 0.05 V from that of the stack with no layer, for an unknown cause. So the zero of these shifts is unsure by about that much, and those from the blank were mostly more negative than the measured ones. This layer's mean shift is negative from the blank and positive from the stack with no layer, so the calculation doesn't show which way it moves a threshold.", "threshold_shift_of_all_cells_V": {"mean": -0.254, "standard_error": 0.078, "cells": 127, "mean_from_the_stack_with_no_layer": 0.014}, "r2SCAN": {"vacuum_step_hafnia_less_silica_eV": -0.717, "slab_gap_eV": 4.481, "highest_filled_state_shares": {"O": 0.95, "Si": 0.0, "Hf": 0.04, "Tb": 0.01, "Sc": 0.0}, "lowest_empty_state_shares": {"O": 0.46, "Si": 0.01, "Hf": 0.37, "Tb": 0.12, "Sc": 0.04}, "threshold_shift_V": -1.112, "largest_force_left_eV_per_angstrom": 0.117, "dopants": {"Sc": {"effective_coordination_number": 5.17, "oxygen_bond_angstrom": 2.079, "share_of_its_oxygens_on_Si": 0.27, "share_of_its_oxygens_on_Hf": 0.64}, "Tb": {"effective_coordination_number": 5.26, "oxygen_bond_angstrom": 2.252, "share_of_its_oxygens_on_Si": 0.4, "share_of_its_oxygens_on_Hf": 0.63}}, "Si_O_Si_bridges": 42, "oxygens_on_one_Si": 12, "O_O_bonds": 0}, "structure_from_the_learned_potentials": {"cell_angstrom": [10.5, 10.5, 29.0], "elements": "O O Si O O Si O O O O Si Si O Si O O Si Si Si O Si O O O Si Si O O O O Si Si O O O O Si O O O O O Si O Si Si O Si O O O O Si O O O O O O O O Si O Si Si Si O O Si O O O O O Hf O O O O O O Hf Hf Hf Hf O Hf Hf O O O O O O O Hf O Hf O O O O O O Hf O Hf Hf O O Hf O Hf O O O O O Hf Hf Hf O O Hf O O O Hf O O O Hf Hf O O Hf O O O O Hf Hf O O O Tb O O O Tb O Tb O Tb O O Sc Sc O O Tb O Tb O", "tags": "10011100110111100111001010010100011010000001010000110001011001111111010121122121211112211111222221211221122211222122111111112222111221221211222211111111111111111111", "positions_angstrom": [[1.374, 5.465, 11.84], [4.109, 6.675, 7.383], [1.584, 4.051, 7.906], [8.193, 0.523, 12.214], [7.55, 5.499, 11.122], [1.24, 3.988, 11.11], [2.352, 7.379, 5.63], [8.678, 5.124, 7.524], [3.908, 1.595, 10.339], [8.187, 3.695, 9.451], [1.629, 8.667, 6.351], [8.107, 5.743, 12.661], [7.111, 2.132, 14.535], [1.982, 9.136, 9.412], [6.451, 9.081, 11.866], [1.655, 8.47, 7.977], [7.398, 9.168, 8.44], [4.654, 9.51, 15.139], [7.256, 10.289, 11.15], [4.651, 3.137, 15.07], [3.836, 0.393, 6.208], [2.869, 3.189, 7.438], [4.748, 0.553, 14.537], [0.127, 3.354, 7.742], [5.54, 2.033, 14.318], [7.943, 5.652, 6.16], [7.91, 9.407, 5.34], [1.299, 8.392, 10.659], [6.96, 10.434, 7.519], [3.607, 9.381, 9.679], [5.672, 6.67, 7.803], [6.789, 10.482, 5.898], [5.194, 10.15, 5.658], [1.747, 0.293, 9.292], [10.087, 9.083, 12.499], [5.534, 3.272, 6.565], [1.142, 8.886, 12.22], [0.074, 8.82, 5.863], [6.182, 8.06, 8.499], [6.534, 6.389, 6.472], [7.602, 4.289, 5.287], [2.514, 9.981, 5.956], [3.943, 3.288, 6.209], [5.051, 8.442, 13.96], [9.007, 8.393, 6.065], [6.509, 8.338, 13.287], [3.984, 0.674, 7.814], [2.973, 6.073, 6.377], [8.116, 2.613, 7.19], [3.692, 1.853, 5.454], [10.233, 3.459, 11.363], [1.664, 4.23, 9.533], [9.042, 3.619, 8.038], [3.614, 4.779, 5.555], [7.008, 1.477, 5.254], [2.267, 3.054, 11.903], [8.846, 6.849, 5.512], [2.086, 10.106, 12.573], [6.325, 0.969, 10.56], [8.65, 8.45, 7.664], [5.913, 5.393, 8.771], [3.392, 0.477, 9.287], [10.164, 1.353, 13.83], [0.756, 6.125, 13.15], [5.292, 2.111, 11.018], [6.885, 4.611, 9.907], [9.292, 5.953, 16.219], [5.829, 3.555, 10.576], [7.038, 2.917, 6.024], [7.952, 9.626, 9.863], [1.665, 5.462, 7.128], [5.081, 2.111, 12.647], [0.381, 6.034, 23.74], [9.12, 0.801, 18.203], [2.522, 4.354, 19.56], [8.021, 7.775, 21.731], [5.301, 0.78, 21.926], [9.018, 4.284, 18.192], [8.066, 2.523, 23.685], [1.042, 0.99, 17.68], [0.376, 2.534, 23.745], [2.472, 0.801, 19.547], [2.137, 7.383, 15.586], [10.302, 2.617, 18.398], [5.172, 2.5, 18.529], [0.374, 9.536, 23.746], [6.774, 4.274, 23.312], [7.881, 7.751, 19.709], [1.305, 5.992, 19.518], [6.455, 3.938, 17.862], [3.891, 9.71, 20.057], [5.688, 9.34, 16.364], [8.021, 4.272, 21.727], [8.066, 9.52, 23.691], [5.3, 4.28, 21.922], [1.523, 7.785, 23.317], [0.051, 0.782, 21.929], [7.744, 0.79, 19.649], [2.771, 7.791, 21.73], [3.878, 2.532, 20.096], [9.72, 2.7, 16.323], [8.021, 0.771, 21.733], [5.3, 7.783, 21.924], [9.104, 2.534, 20.077], [5.101, 9.716, 18.306], [0.049, 7.784, 21.93], [4.185, 2.53, 22.212], [6.772, 7.775, 23.315], [1.358, 2.561, 19.736], [3.464, 6.157, 16.205], [1.521, 0.784, 23.32], [8.07, 6.019, 23.686], [9.437, 2.529, 22.214], [9.188, 9.524, 20.049], [5.624, 2.528, 23.74], [2.817, 9.536, 23.69], [1.057, 7.571, 17.257], [9.174, 6.078, 19.999], [7.623, 4.343, 19.628], [10.291, 9.653, 18.092], [0.389, 1.293, 15.701], [10.082, 9.868, 15.88], [1.098, 4.259, 17.701], [10.326, 5.94, 18.053], [2.772, 4.282, 21.726], [2.822, 6.035, 23.681], [2.819, 2.538, 23.688], [9.439, 6.028, 22.213], [2.04, 2.145, 15.069], [8.964, 7.975, 17.982], [3.906, 5.827, 20.028], [9.435, 9.531, 22.217], [6.77, 0.775, 23.317], [3.831, 0.874, 18.05], [5.628, 6.028, 23.736], [4.189, 6.031, 22.208], [4.433, 7.811, 18.182], [0.051, 4.279, 21.928], [6.668, 6.174, 19.306], [6.579, 2.581, 20.021], [1.526, 4.282, 23.315], [4.184, 9.532, 22.215], [5.624, 9.528, 23.743], [2.772, 0.789, 21.733], [7.027, 6.808, 13.254], [8.838, 2.583, 12.672], [6.66, 9.371, 19.557], [1.352, 9.573, 19.333], [3.808, 4.05, 17.926], [2.794, 1.496, 13.119], [1.486, 7.633, 13.312], [2.685, 7.719, 19.505], [6.371, 0.913, 18.134], [7.876, 4.192, 16.032], [7.588, 9.003, 14.304], [6.507, 6.09, 16.34], [9.199, 10.088, 13.81], [5.123, 5.917, 17.773], [8.033, 4.432, 13.596], [1.308, 5.596, 14.607], [2.771, 4.059, 15.908], [3.117, 9.135, 15.51], [7.903, 7.594, 16.038], [9.638, 6.294, 12.903]]}, "structure_after_r2SCAN": {"cell_angstrom": [10.5, 10.5, 29.0], "elements": "O O Si O O Si O O O O Si Si O Si O O Si Si Si O Si O O O Si Si O O O O Si Si O O O O Si O O O O O Si O Si Si O Si O O O O Si O O O O O O O O Si O Si Si Si O O Si O O O O O Hf O O O O O O Hf Hf Hf Hf O Hf Hf O O O O O O O Hf O Hf O O O O O O Hf O Hf Hf O O Hf O Hf O O O O O Hf Hf Hf O O Hf O O O Hf O O O Hf Hf O O Hf O O O O Hf Hf O O O Tb O O O Tb O Tb O Tb O O Sc Sc O O Tb O Tb O", "tags": "10011100110111100111001010010100011010000001010000110001011001111111010121122121211112211111222221211221122211222122111111112222111221221211222211111111111111111111", "positions_angstrom": [[1.031, 5.732, 11.632], [4.109, 6.675, 7.383], [1.584, 4.051, 7.906], [7.681, 0.732, 12.08], [7.484, 5.587, 10.966], [1.205, 4.188, 11.07], [2.352, 7.379, 5.63], [8.678, 5.124, 7.524], [3.628, 1.834, 10.213], [8.174, 3.668, 9.457], [1.629, 8.667, 6.351], [7.837, 5.905, 12.53], [6.696, 2.38, 14.562], [1.83, 9.265, 9.37], [6.079, 9.132, 11.588], [1.655, 8.47, 7.977], [7.398, 9.168, 8.44], [4.306, 9.576, 14.914], [6.921, 10.369, 10.976], [4.072, 3.154, 14.712], [3.836, 0.393, 6.208], [2.869, 3.189, 7.438], [4.456, 0.625, 14.378], [0.127, 3.354, 7.742], [5.19, 2.131, 14.17], [7.943, 5.652, 6.16], [7.91, 9.407, 5.34], [1.006, 8.601, 10.564], [6.96, 10.434, 7.519], [3.415, 9.55, 9.777], [5.672, 6.67, 7.803], [6.789, 10.482, 5.898], [5.194, 10.15, 5.658], [1.601, 0.4, 9.078], [9.725, 9.362, 12.317], [5.534, 3.272, 6.565], [0.785, 9.159, 12.094], [0.074, 8.82, 5.863], [6.182, 8.06, 8.499], [6.534, 6.389, 6.472], [7.602, 4.289, 5.287], [2.514, 9.981, 5.956], [3.943, 3.288, 6.209], [4.642, 8.525, 13.698], [9.007, 8.393, 6.065], [6.096, 8.412, 13.016], [3.984, 0.674, 7.814], [2.973, 6.073, 6.377], [8.116, 2.613, 7.19], [3.692, 1.853, 5.454], [10.274, 3.46, 11.238], [1.696, 4.303, 9.506], [9.042, 3.619, 8.038], [3.614, 4.779, 5.555], [7.008, 1.477, 5.254], [2.304, 3.507, 12.002], [8.846, 6.849, 5.512], [1.732, 10.375, 12.434], [5.935, 0.921, 10.243], [8.65, 8.45, 7.664], [5.913, 5.393, 8.771], [3.236, 0.6, 9.227], [9.659, 1.545, 13.62], [0.41, 6.374, 12.95], [5.086, 2.148, 10.87], [6.852, 4.602, 9.851], [8.803, 6.166, 15.933], [5.847, 3.532, 10.555], [7.038, 2.917, 6.024], [7.875, 9.705, 9.859], [1.665, 5.462, 7.128], [4.918, 2.091, 12.478], [-0.281, 6.233, 23.438], [8.523, 1.014, 17.906], [1.924, 4.544, 19.258], [7.359, 7.974, 21.43], [4.639, 0.979, 21.625], [8.452, 4.494, 17.91], [7.403, 2.722, 23.384], [0.47, 1.174, 17.468], [-0.286, 2.733, 23.444], [1.873, 1.002, 19.247], [1.7, 7.586, 15.391], [9.724, 2.828, 18.141], [4.576, 2.678, 18.23], [-0.288, 9.736, 23.445], [6.111, 4.474, 23.011], [7.273, 7.934, 19.421], [0.674, 6.154, 19.285], [5.878, 4.12, 17.584], [3.282, 9.908, 19.748], [5.328, 9.353, 16.145], [7.359, 4.471, 21.426], [7.403, 9.719, 23.39], [4.638, 4.479, 21.621], [0.861, 7.984, 23.016], [-0.612, 0.981, 21.628], [7.124, 0.991, 19.34], [2.109, 7.99, 21.429], [3.261, 2.718, 19.785], [9.243, 2.905, 16.076], [7.359, 0.97, 21.432], [4.638, 7.982, 21.623], [8.468, 2.745, 19.774], [4.5, 9.886, 18.024], [-0.614, 7.983, 21.629], [3.523, 2.729, 21.91], [6.11, 7.974, 23.014], [0.748, 2.766, 19.478], [3.02, 6.335, 15.93], [0.859, 0.984, 23.019], [7.408, 6.218, 23.384], [8.774, 2.728, 21.913], [8.555, 9.737, 19.75], [4.962, 2.727, 23.438], [2.154, 9.735, 23.389], [0.607, 7.749, 17.048], [8.539, 6.265, 19.724], [7.02, 4.53, 19.326], [9.691, 9.864, 17.873], [-0.12, 1.475, 15.484], [9.562, 10.051, 15.64], [0.558, 4.463, 17.428], [9.759, 6.145, 17.782], [2.11, 4.482, 21.425], [2.16, 6.234, 23.38], [2.157, 2.737, 23.387], [8.776, 6.228, 21.912], [1.539, 2.28, 14.881], [8.448, 8.135, 17.733], [3.29, 6.011, 19.719], [8.772, 9.73, 21.916], [6.108, 0.974, 23.016], [3.232, 1.047, 17.739], [4.966, 6.227, 23.435], [3.526, 6.23, 21.907], [3.838, 7.996, 17.892], [-0.612, 4.478, 21.627], [6.069, 6.376, 18.996], [5.955, 2.762, 19.728], [0.864, 4.481, 23.014], [3.522, 9.731, 21.914], [4.961, 9.727, 23.442], [2.109, 0.988, 21.432], [6.636, 6.885, 13.018], [8.576, 2.787, 12.278], [6.054, 9.552, 19.253], [0.726, 9.78, 19.114], [3.244, 4.23, 17.618], [2.568, 1.724, 13.064], [1.111, 7.884, 13.165], [2.053, 7.904, 19.189], [5.77, 1.092, 17.82], [7.396, 4.339, 15.772], [7.142, 9.13, 14.017], [5.982, 6.228, 16.047], [8.732, 10.28, 13.637], [4.564, 6.083, 17.465], [7.804, 4.555, 13.393], [0.898, 5.797, 14.392], [2.24, 4.244, 15.615], [2.76, 9.288, 15.306], [7.343, 7.785, 15.809], [9.304, 6.569, 12.743]]}, "notes_on_the_results": {"known_limit": "Where our DFT code holds a lanthanide's 4f shell in the core, it uses pslibrary's PAW files with an added f projector. That projector was set by agreement with VASP, so a repeat in VASP isn't wholly independent. "}, "run_times": ["melt and quench of 2 cells with the learned potential PET-MAD, 64 runs (164 atoms): 1,965 to 4,419 s each on 4 vCPUs (AMD EPYC, Intel Xeon).", "r²SCAN relaxation in our DFT code, 128 runs (164 atoms): 109 to 863 s each on 16 vCPUs (AMD EPYC, Intel Xeon).", "HSE06 single point in our DFT code, 4 runs (164 atoms): 542 to 845 s each on 16 vCPUs (AMD EPYC, Intel Xeon)."]}